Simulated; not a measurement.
{"formula": "Zr2N2Se", "space_group": "P6_3/mmc", "property": "elastic stiffness", "method": {"name": "r²SCAN, from the stresses under strains of about 1% with the atoms relaxed, at 0 K", "program": "dft", "known_error": "In our tests of r²SCAN on semiconductors and insulators without moments, the bulk modulus was typically 6% from the measured one (167 crystals), and the shear modulus 4%, mostly too high (57)."}, "notes": ["The constants are the independent ones, in Voigt's notation, with x along a and y in the plane of a and b.", "The first three moduli are a polycrystal's, as Hill's means of Reuss's and Voigt's bounds, and they give the sound speeds and the Debye temperature. The hydrostatic bulk modulus is a single crystal's, in the limit of zero pressure. The minimum conductivity is Cahill's estimate of what vibrations alone would carry in the same solid fully disordered, at high temperature, and isn't the crystal's.", "An elastically stable crystal can still have unstable vibrations."], "caution": "The crystal's structure or ground state is in some doubt; see the notes after the results.", "values": {"bulk_modulus_GPa": 160, "shear_modulus_GPa": 76.0, "young_modulus_GPa": 197, "poisson_ratio": 0.29, "elastically_stable": true, "elastic_constants_GPa": {"C11": 264, "C12": 135, "C13": 95.1, "C33": 263, "C44": 81.9}, "density_g_per_cm3": 6.27, "hydrostatic_bulk_modulus_GPa": 160, "bulk_modulus_bounds_GPa": [160, 160], "shear_modulus_bounds_GPa": [75.3, 76.7], "universal_anisotropy_index": 0.1, "bulk_over_shear_modulus": 2.1, "young_moduli_along_x_y_z_GPa": [186, 186, 218], "linear_compressibilities_along_x_y_z_per_TPa": [1.93, 1.93, 2.4], "longitudinal_sound_speed_km_per_s": 6.45, "transverse_sound_speed_km_per_s": 3.48, "mean_sound_speed_km_per_s": 3.89, "debye_temperature_K": 466, "minimum_lattice_thermal_conductivity_W_per_m_K": 1.2}, "structure": {"cell": {"a": 3.653, "c": 13.259}, "sites": [["Zr", "4f", "1/3", "2/3", 0.0982], ["N", "4f", "1/3", "2/3", 0.5658], ["Se", "2b", 0, 0, 0.25]], "relaxed_in": "r²SCAN", "starting_structure": "a calculated one from the Materials Project"}, "ground_state": {"method": "r²SCAN", "program": "dft", "energy_above_hull_meV_per_atom": 0, "magnetic_order": "none"}, "notes_on_the_results": {"notes": ["The remaining notes are on the crystal's structure and ground state.", "Learned potentials relaxed some other structures of this formula and put them higher, and DFT didn't calculate them, so one may still be lower.", "At its size, the gap in r²SCAN is typically 20 to 40% too narrow, by our tests, and can be under half the real one."]}, "run_times": {"this_property": ["r²SCAN relaxation in a fixed cell for the elastic constants, 4 runs (10 atoms, 484 k-points, 4 steps): 10 to 27 s each on 16 vCPUs (AMD EPYC), summing to 68 s."]}}